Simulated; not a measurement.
{"formula": "Cs2PbZnCl6", "space_group": "Fm-3m", "property": "orbital make-up of the electronic states", "method": {"name": "r²SCAN+rVV10, with Löwdin's projections of the states", "program": "our DFT code", "known_error": "In our tests on 61 crystals, our DFT code and VASP agreed within 0.05 eV on a centre and 1 point on a share nine times in ten, but another choice of orbitals often changes a share by 10 to 60% of itself, and typically moves a centre by 0.1 eV, or by 0.3 for an early metal's d and 0.7 for a metal's p."}, "notes": ["Our DFT code projects the states on free atoms' orbitals, made orthogonal by Löwdin's method, and our own script averages over energy, so counts and shares are approximate.", "A shell's centre is the mean energy of the middle 80% of its filled states, over all its element's atoms, and its marks are the means around their 10% and 90% points. Its count includes its share of the bonds, so a formally empty shell has one too.", "In our tests against measurement (in arXiv:1505.05245 and arXiv:2007.11150), r²SCAN put the d states of Zn and Cd 1.6 to 3.2 eV too high.", "Energies are from the valence-band top, and states are counted down to −17 eV. A shell may have gaps between its marks, so its centre is a mean and needn't be a level. Weight in a distant band can pull a mark far out, and the centre too.", "The shares of the highest filled and the lowest empty state are means over any states that are degenerate with them. Those within 0.3 eV can differ, since a flatter band nearby can outweigh that state.", "The empty d shell of Cs isn't projected on, so the other atoms' shares take in part of that weight.", "These states are calculated without spin–orbit coupling, which would split Cs 5p and Pb 6p.", "The remaining notes are on the crystal's structure and ground state.", "Without spin–orbit coupling, the gap in r²SCAN+rVV10 of a halide of Tl or Pb is typically about 10% too narrow.", "With spin–orbit coupling a gap in r²SCAN+rVV10 is usually too narrow, so it needn't be nearer the real one than the gap without."], "caution": "Some of these results are doubtful; see the notes after them.", "structure": {"cell": {"a": 10.551}, "sites": [["Cs", "8c", 0.25, 0.25, 0.25], ["Pb", "4a", 0, 0, 0], ["Zn", "4b", 0.5, 0.5, 0.5], ["Cl", "24e", 0.2676, 0, 0]], "relaxed_in": "r²SCAN+rVV10", "starting_structure": "a calculated one from the Alexandria database"}, "values": {"filled_shells": {"Cs 5p": {"electrons_per_atom": 6.0, "centre_eV": -6.87, "lower_mark_eV": -6.9, "upper_mark_eV": -6.8}, "Pb 6s": {"electrons_per_atom": 1.9, "centre_eV": -6.15, "lower_mark_eV": -8.6, "upper_mark_eV": -0.5}, "Pb 6p": {"electrons_per_atom": 1.3, "centre_eV": null, "lower_mark_eV": null, "upper_mark_eV": -1.9}, "Zn 3d": {"electrons_per_atom": 10.0, "centre_eV": -5.73, "lower_mark_eV": -5.9, "upper_mark_eV": -5.0}, "Cl 3p": {"electrons_per_atom": 5.6, "centre_eV": -2.04, "lower_mark_eV": -4.2, "upper_mark_eV": -1.1}}, "shares_within_0.3_eV_of_the_valence_band_top_percent": {"Cl 3p": 74, "Pb 6s": 20, "Zn 3d": 4, "the rest": 2}, "shares_within_0.3_eV_of_the_conduction_band_bottom_percent": {"Pb 6p": 49, "Cl 3p": 7, "the rest": 44}, "shares_of_the_highest_filled_state_percent": {"Cl 3p": 74, "Pb 6s": 19, "Zn 3d": 5, "the rest": 2}, "shares_of_the_lowest_empty_state_percent": {"Pb 6p": 50, "Cl 3p": 4, "the rest": 46}}, "ground_state": {"method": "r²SCAN+rVV10", "program": "our DFT code", "energy_above_hull_meV_per_atom": 34, "magnetic_order": "none"}, "notes_on_the_results": {"notes": ["Part of Pb 6p lies far down, among the s bands, which pull its lower mark down to −14.4 eV, and can pull its centre too, which comes out at −5.36 eV, so neither is given as a value.", "The highest energy at which Cs 5p holds most of the states is −6.75 eV, and the next band begins 0.75 eV above that.", "The rest of the states lies in shells that aren't named, such as most elements' outer s, or in no orbital, as between the atoms. At the conduction-band bottom it is so large that the named shells are a poor description. Most metals' empty p shells aren't projected on, so their neighbours' counts and shares take in part of that weight."]}, "run_times": {"this_property": ["Our DFT code, r²SCAN+rVV10 single point with density of states (10 atoms, 4×4×4 k-mesh, 9×9×9 k-mesh for the density of states): 12 s on 16 vCPUs (Intel Xeon)."]}}